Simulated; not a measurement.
{"formula": "KF", "space_group": "Fm-3m", "property": "the elastic constants, and the bulk, shear and Young's moduli", "method": {"name": "small strains, starting from the crystal as relaxed in RPBE", "program": "our DFT code", "run_in": "RPBE", "as_run": ["Our DFT code strained the relaxed crystal, in RPBE."], "in_general": "The cell is strained slightly along each independent direction, its atoms are relaxed, and the elastic constants are read from the stresses, in the ground state's own method and magnetic order. The moduli are Hill's means for a dense polycrystal at 0 K. They say how a perfect crystal gives at first, and nothing of when it yields or breaks. Our DFT code, VASP or ABINIT gives the forces and stresses, and our own scripts fit the constants to them. Outside our DFT code they also relax the atoms, and they correct VASP's stress for its cutoff."}, "notes": ["Our DFT code strained the relaxed crystal, in RPBE."], "values": {"bulk_modulus_in_GPa": 23, "shear_modulus_in_GPa": 14, "Young's_modulus_in_GPa": 35}, "structure": {"cell": {"a": 5.583}, "sites": [["K", "4a", 0, 0, 0], ["F", "4b", 0.5, 0.5, 0.5]], "relaxed_in": "RPBE", "starting_structure": "a measured one from the Crystallography Open Database"}, "notes_on_the_results": {"notes": ["Elastic constants in GPa (atoms relaxed under strains of about 1%): C₁₁ = 43.3, C₁₂ = 12.6, C₄₄ = 13.2.", "A polycrystal, by Hill's mean: bulk modulus 22.9 GPa, shear modulus 14.0 GPa, Young's modulus 35.0 GPa, Poisson's ratio 0.25."]}, "run_times": {"this_calculation": ["Our DFT code, RPBE relaxation in a fixed cell for the elastic constants, 2 runs (2 atoms, 432 k-points, 1 step): 1 s each on 4 vCPUs (Intel Xeon)."]}}